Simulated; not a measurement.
{"formula": "Sr2RhZn2", "space_group": "C2/m", "property": "relaxed structure and formation energy", "method": {"name": "r²SCAN", "program": "dft", "known_error": "On alloys and other crystals with few anions or none in our tests, it missed measured formation enthalpies by 0.05 eV per atom and volumes by 1.5% on average. Its competing phases and elements may have used any of our builds. Put on one zero, their energies agreed within 0.13 meV per atom in nine of ten, but about one magnetic run in fifty ended in another state."}, "notes": ["A learned potential took the relaxation's first steps, and DFT finished it. No distortion of lower symmetry was looked for, except any that an order of spins or orbitals brings, so the crystal may be unstable against one.", "The hull is built from a list of measured and predicted phases of these elements, in the same method. Most of those were relaxed by a learned potential and then loosely by DFT, which in a few left the potential's cell as it was.", "In our tests the cohesive energies of 22 transition metals missed by 0.4 eV per atom on average, and a compound carries its elements' errors in proportion.", "The states at the Fermi level are averaged over about 0.1 eV.", "A label such as Sr1 counts that element's sites, in the structure's order.", "The formation energy is relative to fcc Sr (ferromagnetic in r²SCAN, unlike the real metal; the moments lower that metal by about 8 meV per Sr atom), fcc Rh and hcp Zn.", "Our list of phases has no other structure of this formula, so none was compared."], "values": {"formation_energy_eV_per_atom": -0.347, "energy_above_hull_meV_per_atom": 8, "cohesive_energy_eV_per_atom": 2.74, "band_gap_eV": 0.0, "states_at_fermi_level_per_eV_per_atom": 0.44, "unenhanced_sommerfeld_coefficient_mJ_per_K2_per_mol_of_atoms": 1.03, "density_g_per_cm3": 5.31, "volume_Å3_per_atom": 25.59, "magnetic_order": "none", "dimensions_of_bonding": 3, "is_polar": false, "nearest_neighbours_Å": {"Rh–Zn": 2.55, "Sr–Zn": 3.12}, "neighbours": {"Sr1": "7 Zn at 3.16 to 3.65 Å, 3 Rh (2 at 3.17 and 1 at 3.38 Å) and 4 Sr (1 at 3.64, 2 at 3.92 and 1 at 3.97 Å) [1 more Rh at 3.94 Å]", "Sr2": "6 Zn at 3.12 to 3.52 Å, 2 Rh at 3.17 Å and 3 Sr (2 at 3.92 and 1 at 3.97 Å)", "Rh": "4 Zn (1 at 2.55, 2 at 2.56 and 1 at 2.58 Å) and 5 Sr (4 at 3.17 and 1 at 3.38 Å)", "Zn1": "3 Rh (2 at 2.56 and 1 at 2.58 Å), 2 Zn at 2.99 Å and 6 Sr at 3.16 to 3.65 Å", "Zn2": "1 Rh at 2.55 Å, 1 Zn at 2.67 Å (Rh–Zn–Zn 126°) and 7 Sr at 3.12 to 3.52 Å"}, "lowest_mixture_of_other_formulas": [{"formula": "Sr2RhZn", "space_group": "R3m", "share_of_atoms": 0.6, "formation_energy_eV_per_atom": -0.373, "structure_is_from": "Alexandria"}, {"formula": "SrRhZn3", "space_group": "P4/nmm", "share_of_atoms": 0.25, "formation_energy_eV_per_atom": -0.376, "structure_is_from": "OQMD"}, {"formula": "SrZn2", "space_group": "Imma", "share_of_atoms": 0.15, "formation_energy_eV_per_atom": -0.246, "structure_is_from": "the Materials Project"}], "energy_above_that_mixture_meV_per_atom": 8}, "structure": {"cell": {"a": 11.397, "b": 4.319, "c": 11.396, "beta": 114.13}, "sites": [["Sr", "4i", -0.001, 0, 0.3398], ["Sr", "4i", 0.2006, 0, 0.1264], ["Rh", "4i", 0.3021, 0, 0.6709], ["Zn", "4i", 0.3026, 0, 0.4448], ["Zn", "4i", 0.4997, 0, 0.1171]], "relaxed_in": "r²SCAN", "before_relaxation": {"source": "a calculated one from the Alexandria database", "space_group": "C2/m", "cell": {"a": 11.405, "b": 4.379, "c": 11.483, "beta": 114.52}, "sites": [["Sr", "4i", 0.0013, 0, 0.34], ["Sr", "4i", 0.2007, 0, 0.1264], ["Rh", "4i", 0.2995, 0, 0.671], ["Zn", "4i", 0.3087, 0, 0.4454], ["Zn", "4i", 0.4973, 0, 0.117]]}}, "notes_on_the_results": {"notes": ["The relaxed crystal is itself among the listed phases, one from Alexandria.", "No lower state came from starting with parallel spins."]}, "run_times": {"relaxation_and_ground_state": ["The learned potential PET-MAD, first guess at the structure, which DFT may not use (10 atoms): 13 s on 4 vCPUs (AMD EPYC).", "r²SCAN single point, 2 runs (10 atoms): 12 s (135 k-points, light settings) and 23 s (40 k-points, spin-polarised) on 4 vCPUs (AMD EPYC).", "r²SCAN single point, 3 runs (10 atoms): from 7 s to 15 s (both of those: 135 k-points, spin-polarised, light settings) on 16 vCPUs (AMD EPYC), summing to 34 s.", "r²SCAN relaxation (10 atoms, 180 k-points, 5 steps): 13 s on 16 vCPUs (AMD EPYC).", "r²SCAN single point with band energies (10 atoms, 200 k-points, bands at 278 k-points): 27 s on 16 vCPUs (AMD EPYC).", "Together these used 23 vCPU-minutes."]}}